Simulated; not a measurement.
{"formula": "BaAu2Si2", "space_group": "P4/nmm", "property": "orbital make-up of the electronic states", "method": {"name": "r²SCAN, with Löwdin's projections of the states", "program": "our DFT code", "known_error": "In our tests on 61 crystals, our DFT code and VASP agreed within 0.05 eV on a centre and 1 point on a share nine times in ten, but another choice of orbitals often changes a share by 10 to 60% of itself, and typically moves a centre by 0.1 eV, or by 0.3 for an early metal's d and 0.7 for a metal's p."}, "notes": ["Our DFT code projects the states on free atoms' orbitals, made orthogonal by Löwdin's method, and our own script averages over energy, so counts and shares are approximate.", "A shell's centre is the mean energy of the middle 80% of its filled states, over all its element's atoms, and its marks are the means around their 10% and 90% points. Its count includes its share of the bonds, so a formally empty shell has one too.", "Energies are from the Fermi level, and states are counted down to −12 eV, or −17 for Ba 5p and Si 3p. A shell may have gaps between its marks, so its centre is a mean and needn't be a level. Weight in a distant band can pull a mark far out, and the centre too.", "Densities of states are of both spins, and are converged to about 5%, except beside narrow peaks and in dips. Those at the Fermi level are averaged over about 0.1 eV, so beside a steep edge they take in its tail.", "The rest of the states lies in shells that aren't named, such as most elements' outer s, or in no orbital, as between the atoms. Most metals' empty p shells aren't projected on, so their neighbours' counts and shares take in part of that weight.", "The empty d shell of Ba is projected on for the shares, and not for the counts.", "The d shell of Ba is wide enough to take in part of the neighbours' states, so its weight at the Fermi level can be too high.", "These states are calculated without spin–orbit coupling, which would split Au 5d and Ba 5p."], "caution": "The crystal's structure or ground state is in some doubt; see the notes after the results.", "values": {"filled_shells": {"Ba 5p": {"electrons_per_atom": 6.0, "centre_eV": -13.2, "lower_mark_eV": -13.4, "upper_mark_eV": -11.5}, "Au 5d": {"electrons_per_atom": 9.6, "centre_eV": -5.27, "lower_mark_eV": -6.6, "upper_mark_eV": -3.6}, "Si 3p": {"electrons_per_atom": 3.2, "centre_eV": -3.17, "lower_mark_eV": -7.2, "upper_mark_eV": -0.5}}, "states_at_the_fermi_level_per_eV_per_atom": 0.46, "mean_states_per_eV_per_atom_in_ranges_from_the_fermi_level": {"−1.5 to 0 eV": 0.47, "−0.3 to 0 eV": 0.43, "0 to 0.3 eV": 0.43, "0 to 1.5 eV": 0.31}, "shares_at_the_fermi_level_percent": {"Si 3p": 48, "Ba 5d": 21, "Au 5d": 13, "the rest": 18}, "states_at_the_fermi_level_per_eV_per_atom_of_its_element": {"Ba 5d": 0.48, "Au 5d": 0.15, "Si 3p": 0.55}}, "structure": {"origin_choice": 2, "cell": {"a": 4.524, "c": 10.427}, "sites": [["Ba", "2c", 0.25, 0.25, 0.2519], ["Au", "2a", 0.75, 0.25, 0], ["Au", "2c", 0.25, 0.25, 0.6196], ["Si", "2b", 0.75, 0.25, 0.5], ["Si", "2c", 0.25, 0.25, 0.8747]], "relaxed_in": "r²SCAN", "starting_structure": "a calculated one from the Open Quantum Materials Database"}, "ground_state": {"method": "r²SCAN", "program": "our DFT code", "energy_above_hull_meV_per_atom": 65, "magnetic_order": "none"}, "notes_on_the_results": {"notes": ["Within 1.5 eV of the Fermi level the density of states, per eV and atom and averaged over about 0.1 eV, is highest (0.52) at −0.95 eV. It stays above half of that from −2.88 to +0.58 eV, which reaches beyond those 1.5 eV. Within 1.5 eV of the Fermi level it is lowest (0.23) at +1.05 eV.", "The remaining notes are on the crystal's structure and ground state.", "Another structure of this formula, one built by analogy with a form of BaAu₂Ge₂, in space group I4/mmm, lies 6 meV per atom below the crystal."]}, "run_times": {"this_property": ["Our DFT code, r²SCAN single point with density of states, 2 runs (10 atoms, 256 k-points, 1,575-point k-mesh for the density of states): 17 s each on 16 vCPUs (AMD EPYC).", "Of these, the runs added for the analysis of the shells (methods run: r²SCAN) used 4.5 vCPU-minutes.", "Of these, the runs added for the analysis of the Fermi level (methods run: r²SCAN) used 4.5 vCPU-minutes.", "A calculation may also rest on runs that weren't added for it."]}}